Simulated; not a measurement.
{"formula": "MgRh4", "space_group": "I4/m", "property": "surface energy and work function", "of": {"face": "(1 0 1)", "termination": "half a plane of Mg, with Rh at 0.63 Å beneath it as cut"}, "method": {"name": "r²SCAN on a slab", "program": "dft", "known_error": "In our r²SCAN tests, work functions were 0.2 eV too low on average and up to 0.7 (37 faces of 16 crystals), and five elements' mean surface energies within 21% of measurement; compounds' are untested."}, "notes": ["The surface stress is rough: in our test on one face of a metal, it went from 0.8 to 1.9 N/m with the mesh and the thickness.", "The cut leaves half of one plane on each side, and a face that ends in a whole plane can have very different values.", "The cut breaks 32.1 Rh–Rh (2.64 to 2.73 Å) and 27.5 Mg–Rh (2.70 to 2.74 Å) bonds per nm², for the two new faces together.", "The slab is bare and stoichiometric. A learned potential (PET-OMat) chose its cut and starting positions, from which r²SCAN relaxed it. A reconstruction may have been missed, and no other thickness was tried."], "structure": {"cell": {"a": 6.07, "c": 3.832}, "sites": [["Mg", "2a", 0, 0, 0], ["Rh", "8h", 0.1933, 0.4003, 0]], "relaxed_in": "r²SCAN", "starting_structure": "a calculated one from the Alexandria database", "slab": {"atoms": 50, "thickness_A": 16.2, "surface_cell": {"a": 4.7, "b": 9.4, "gamma": 99.6}}}, "values": {"surface_energy_J_per_m2": 2.2, "work_function_eV": 4.1, "tensile_surface_stress_averaged_over_directions_N_per_m": 2.0, "outer_atoms_move_out_from_slab_middle_A": {"Mg": 0.01}}, "ground_state": {"method": "r²SCAN", "program": "dft", "energy_above_hull_meV_per_atom": 50, "magnetic_order": "none"}, "notes_on_the_results": {"notes": ["Another cut of this face gives 2.2 J/m², as the mean of its two sides."]}, "run_times": {"this_property": ["The learned potential PET-OMat, first guess at the structure, which DFT may not use (5 atoms): 7 s on 4 vCPUs (Intel Xeon).", "The learned potential PET-OMat, screening and relaxations of candidate slabs, 3 runs (at most 112 atoms): from 20 s (1 face) to 78 s (15 faces) on 16 vCPUs (Intel Xeon), summing to 2.0 min.", "r²SCAN relaxation in a fixed cell, 5 runs (cell with vacuum): from 33 s (30 atoms, 48 k-points, 5 steps) to 2.0 min (50 atoms, 32 k-points, 6 steps) on 16 vCPUs, summing to 5.1 min.", "r²SCAN single point, 8 runs: from 35 s (5 atoms, 3,600 k-points) to 2.4 min (50 atoms, 72 k-points, cell with vacuum) on 16 vCPUs (Intel Xeon), summing to 10 min.", "r²SCAN single point, 2 runs (5 atoms, 2,880 k-points): 49 to 50 s each on 4 vCPUs (Intel Xeon).", "Together these used 4.7 vCPU-hours.", "These runs were for 5 cuts of its faces together."]}}